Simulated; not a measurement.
{"step": "AlClF2* → AlF2* + Cl*", "face": "IrAl(110)", "about": "Part of a network of reactions for the thermal atomic layer deposition of IrAl on itself. The slab was cut from the crystal at rev-vdW-DF2's lattice (a = 3.006 Å), and is 6.5 Å thick, with its lowest 50% of atoms held and Al and Ir outermost. In rev-vdW-DF2 it had the lowest surface energy, by only 1 to 3%, of 8 endings of 5 low-index faces that aren't polar, each in its smallest cell, at chemical potentials midway between those of the film's equilibria with its two neighbouring solids. In rev-vdW-DF2's tests of this slab with Cl, CO and an adatom, a finer k-mesh than the energies' moved an energy of adsorption by up to 0.04 eV (2.2%), a wider cell (where the site was the same) by 0.02 eV (1.0%), and more held layers by 0.08 eV (4.1%), where the percentages are of those energies' mean size.", "method": "Plane-wave PAW DFT in our DFT code. rev-vdW-DF2 made the structures and vibrations, from starts that learned potentials proposed, and r²SCAN+rVV10, optB88-vdW and RPBE are single points on those structures. optB88-vdW is close kin to rev-vdW-DF2, so their agreement shows little, and RPBE has no dispersion, so it binds large fragments too weakly. A star marks what is adsorbed. Each fragment is alone in its cell on a clean face, where a film that grows is crowded and rough. Energies are electronic, with no zero-point energy unless they say so. The slab is Al32Ir32, with its lowest 32 atoms held, in a cell of 1.02 nm² by 22.5 Å, with a dipole correction. Its k-mesh is 2×2 shifted for structures and 3×3 for energies, which are extrapolated from a Gaussian smearing of 0.2 eV. Each energy had a search for lower electronic states. rev-vdW-DF2's also tested for a magnet, and the other methods have spin only where it found one. Wavenumbers are with the slab held still, so by the reduced mass the stretch of a bond to one of its atoms is too low, by up to about half where that atom is much the lighter. Reactants and products are each at their lowest found, and apart, from runs that aren't among those timed here. Free molecules and solids were relaxed in rev-vdW-DF2 too, in cells and meshes of their own, and each method has one cutoff for them and the slab. Atoms count as bonded within 1.22 times the sum of their covalent radii plus 0.1 Å, and hollows of different stacking aren't told apart.", "search": "The learned potential PET-MAD began 18 scans and 40 guesses with the bonds half made, and refined the lowest, which it also tried at 24 other places. Another learned potential climbed from 32 copies of the lowest tops. DFT tried 3 of the lowest paths, and a lower one may exist. Moves between sites and conformers are taken to be faster than the step. One calculator jumped between all these structures, which is the likely cause of any warning on its trajectory's energy.", "known_errors": ["Against 15 barriers of small molecules on Ru, Rh, Ir and NiAl, derived from measurements (three are those of functionals that match molecular beams, one of them RPBE), the mean absolute error was 0.41 eV (46% of the mean size) in rev-vdW-DF2, 0.50 (55%) in r²SCAN+rVV10, 0.35 (39%) in optB88-vdW and 0.16 (18%) in RPBE. On average rev-vdW-DF2 put the 7 from the gas 0.56 eV (77%) too low, the 5 splittings on the surface 0.29 eV (31%) too low and the 3 recombinations 0.28 eV (22%) too high. In rev-vdW-DF2, 29 differences between them of over 0.2 eV (0.87 on average) were 58% off, and 86% had the right sign. So rev-vdW-DF2 missed our pass mark (0.2 eV and 25%, with differences under 50% off and 85% right in sign). RPBE met it. Trends between faces are barely tested. No measured case had a halogen, a precursor or a large ligand, or was on Mo or a silicide.", "In all 26 whole reactions that were checked against tabulated enthalpies (of metal halides, carbonyls and RuO₄), all four methods put the way from the gaseous precursor to the film too far uphill, by a mean 1.6 to 1.9 eV a molecule (47% to 57% of the mean size). Their spread doesn't show this error, and how it's shared among the steps is unknown.", "A random 162 steps were searched again on PET-MAD alone, about three times as hard and from another seed. In rev-vdW-DF2 its top was over 0.1 eV lower (about 14% of a typical barrier) in 24, and that much higher in 11. Only 10 of the lower ones were converged saddles that lead to the products, and those were at most 0.5 eV lower.", "As a test of the program alone, VASP made r²SCAN+rVV10 single points on the same structures for 1099 steps of smaller fragments without spin. Its barriers differed from our DFT code's by a mean 0.004 eV (0.6% of their mean size), and by at most 0.03."], "outcome": "The top is a saddle that was converged on DFT's forces, with a negative curvature along its mode. DFT relaxations from its two sides gave the structures before and after it. Those could stop at 0.05 eV/Å, so either may be a shelf and no true minimum.", "top_above_the_reactants_eV": {"rev-vdW-DF2": 0.37, "r²SCAN+rVV10": 0.34, "optB88-vdW": 0.49, "RPBE": 0.56, "range": "0.22 eV, 50% of their mean size (0.15 eV without RPBE)"}, "top_above_the_free_molecule_eV": {"rev-vdW-DF2": -1.83, "r²SCAN+rVV10": -2.13, "optB88-vdW": -1.82, "RPBE": -0.92, "range": "1.21 eV, 72% of their mean size (0.31 eV without RPBE)", "signs": "agree"}, "reaction_energy_eV": {"rev-vdW-DF2": 0.07, "r²SCAN+rVV10": 0.06, "optB88-vdW": 0.19, "RPBE": 0.2, "range": "0.14 eV, 108% of their mean size (0.13 eV without RPBE)", "signs": "agree"}, "rates": {"about": "By transition-state theory, at kT/h over the highest in free energy of the top and the two sides, with no tunnelling, diffusion or count of equivalent paths. Where two fragments meet, a constant is per site, and is to be multiplied by both coverages. The adsorbate's atoms vibrate harmonically on a rigid slab, with imaginary modes and those under 50 cm⁻¹ raised to that, which understates the entropy of what is loosely bound.", "°C": [200, 300, 400], "forward": {"rev-vdW-DF2_zero_point_change_to_the_top_eV": -0.02, "rev-vdW-DF2_prefactor_over_the_top_at_300_°C_per_s": "5.2e+12", "log10_rate_constant_per_s": {"rev-vdW-DF2": [8.9, 9.6, 10.1], "r²SCAN+rVV10": [9.2, 9.9, 10.3], "optB88-vdW": [7.6, 8.6, 9.2], "RPBE": [6.9, 7.9, 8.6], "range": [2.3, 2.0, 1.7], "range_without_RPBE": [1.6, 1.3, 1.1]}}, "backward": {"rev-vdW-DF2_zero_point_change_to_the_top_eV": 0.0, "rev-vdW-DF2_prefactor_over_the_top_at_300_°C_per_s": "1.5e+12", "log10_rate_constant_per_s": {"rev-vdW-DF2": [8.9, 9.5, 9.9], "r²SCAN+rVV10": [9.2, 9.7, 10.1], "optB88-vdW": [9.0, 9.6, 9.9], "RPBE": [8.3, 9.0, 9.4], "range": [0.9, 0.7, 0.7], "range_without_RPBE": [0.3, 0.2, 0.2]}}, "from_the_gas": {"about": "Of an ideal gas that is trapped at every collision, and then either leaves or takes this step, on 15 sites a nm².", "collisions_per_site_and_s_at_10_Pa": [8100.0, 7300.0, 6800.0], "log10_chance_per_collision": {"rev-vdW-DF2": [0.0, 0.0, 0.0], "r²SCAN+rVV10": [0.0, 0.0, 0.0], "optB88-vdW": [0.0, 0.0, 0.0], "RPBE": [0.0, 0.0, 0.0], "range": [0.0, 0.0, 0.0], "range_without_RPBE": [0.0, 0.0, 0.0]}}}, "in_rev-vdW-DF2": {"apart": {"AlClF2*": "Al to 2 Al and 1 Ir; F to 1 Al (×2)", "AlF2*": "Al to 2 Al and 2 Ir; F to 1 Al", "Cl*": "Cl to 2 Al and 1 Ir"}, "along_the_path": {"before": {"eV_against_the_top_on_the_structures_mesh": -0.02, "parting_Al1–Cl2_Å": 2.53, "bonded": "Al to 2 Al and 1 Ir; Cl to 1 Al and 1 Ir; F to 1 Al"}, "top": {"eV_against_the_top_on_the_structures_mesh": 0.0, "parting_Al1–Cl2_Å": 3.0, "bonded": "Al to 1 Al and 1 Ir; Cl to 1 Al and 1 Ir; F to 1 Al"}, "after": {"eV_against_the_top_on_the_structures_mesh": -0.3, "parting_Al1–Cl2_Å": 4.42, "bonded": "Al to 2 Al and 2 Ir; Cl to 1 Al and 2 Ir; F to 1 Al"}}, "at_the_top": {"bonds_to_the_slab_Å": {"Al1–Ir(s)": [2.37], "Al1–Al(s)": [2.82], "Cl2–Al(s)": [2.4], "Cl2–Ir(s)": [2.56], "F4–Al(s)": [1.96]}, "own_bonds_Å": {"Al1–F3": 1.65, "Al1–F4": 1.78}, "bader_charge_e": -0.2, "bader_charges_e": {"Al1": 2.25, "Cl2": -0.64, "F3": -0.87, "F4": -0.94}, "work_function_eV": {"clean": 5.22, "with_it": 5.63}, "d_band_centre_of_the_bonded_atoms_when_clean_eV": -1.69, "largest_move_of_a_slab_atom_Å": 0.15, "wavenumbers_cm-1": "28i 74 94 107 138 175 204 227 246 328 554 846", "structure_Å": "Al1 0.00 0.00 2.07; Cl2 2.97 -0.41 1.95; F3 -0.19 0.51 3.63; F4 0.35 -1.74 2.01; Al(s) 0.59 -1.89 0.07; Ir(s) -0.28 0.67 -0.19; Al(s) 2.29 0.75 -0.04; Ir(s) 3.30 -1.75 -0.21"}}, "notes": ["No barrier was sought between the gas and its adsorbed state."], "run_times": ["a search for a fragment's poses with the learned potential PET-MAD (68 atoms): 243 s on 16 vCPUs (AMD EPYC).", "a search for a step's saddles with the learned potential PET-MAD (68 atoms): 657 s on 16 vCPUs (Intel Xeon).", "rev-vdW-DF2 search for a saddle and its ends in our DFT code, with the learned potential PET-MAD choosing the steps (68 atoms): 279 s on 16 vCPUs (AMD EPYC).", "rev-vdW-DF2 relaxation of a slab in our DFT code (64 atoms): 18 s on 16 vCPUs (AMD EPYC).", "rev-vdW-DF2 single point on a slab in our DFT code, with a search for lower electronic states, 3 runs (64 to 68 atoms): 18 to 173 s each on 16 vCPUs (AMD EPYC).", "r²SCAN+rVV10 single point on a slab in our DFT code, with a search for lower electronic states, 2 runs (64 to 68 atoms): 67 to 79 s each on 16 vCPUs (AMD EPYC).", "optB88-vdW single point on a slab in our DFT code, with a search for lower electronic states, 2 runs (64 to 68 atoms): 24 to 32 s each on 16 vCPUs (AMD EPYC).", "RPBE single point on a slab in our DFT code, with a search for lower electronic states, 2 runs (64 to 68 atoms): 18 to 44 s each on 16 vCPUs (AMD EPYC, Intel Xeon).", "searches for saddles and their ends with a learned potential, and not DFT (68 atoms): 20 s on one shared H100.", "rev-vdW-DF2 force constants of an adsorbate by finite differences in our DFT code (68 atoms): 307 s on 16 vCPUs (Intel Xeon)."]}